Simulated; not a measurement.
{"what": "The passage of one Zr atom through monolayer 1H-WS₂ with two neighbouring empty S columns.", "series": ["Metals through monolayer 1H-WS₂ with two neighbouring empty S columns (the metal changes)", "Zr through openings in monolayer 1H-WS₂ (the opening changes)"], "method": "Plane-wave PAW DFT in our DFT code, with a smooth cutoff about 330 eV, Gaussian smearing of 0.01 eV, a dipole correction and a search for lower electronic states at each minimum and top. Structures, and every value that names no other method, are from r²SCAN+rVV10 on Γ alone, at its own lattice constant. The values of HSE06+rVV10, rev-vdW-DF2, RPBE are single points at those structures, and not their own minima or saddles. HSE06's rVV10 has our DFT code's own fitted damping. RPBE has no dispersion. Each value under energies includes the change that r²SCAN+rVV10 gave on a Γ-centred 3×3 k-mesh. The periodic cell is neutral, with one guest, and the sheet free-standing, with no substrate, metal film or field. Energies are static, with no zero-point or thermal terms, and with collinear spin and no spin–orbit coupling.", "search": "The learned potential PET-MAD-S 1.6 proposed the structures: it dropped the atom on up to ten spots of each face (or of one, where they're alike) and put it at 16 random places in the sheet, all within 3.0 Å of the defect's middle, and relaxed 14 ways through, of which 1 had its minima relaxed in DFT. The minima and tops given here were then relaxed in r²SCAN+rVV10, with every atom free and the cell fixed, the tops by a climbing elastic band. The atom was also dropped into the widest channel in r²SCAN+rVV10 itself. The path is the lowest over all those hops, which may be joined through copies by symmetry. Hops that looked far lower than the highest weren't climbed. No path was tried on which the atom stays behind in place of one of the sheet's, so a lower route may exist.", "lab_check": "The barriers are unchecked, as we found no measured one for a metal's passage through a known opening. Against related measurements, mostly on supported sheets or bulk crystals, r²SCAN+rVV10 missed two of our marks. Taking a top under the free atom's energy plus 0.3 eV as passable, it gave 4 of 5 reported outcomes (3 of them inferred with DFT's help), but not the only one that was blocked, Au at bilayer silica. For K on graphene it gave a binding 46% (0.46 eV) stronger, and a height just over 7% lower, than those on graphite, against marks of 25% and 7%. It met our marks on 6 bond lengths in graphene's holes (1.2% off on average; 4 are EXAFS fits of N-doped carbon powders) and on adatoms' sites and magnetism (5 of 6 right, but not Co's site).", "known_errors": "The search can miss a lower path or minimum. A second one, with other random starts and twice the effort, moved 5 of 58 random cases' barriers by over 0.1 eV: one down by 0.4 eV (53%), and four up by 8 to 14%. Another learned potential led DFT to a barrier over 0.1 eV lower in 2 of 27 (by 4 to 5%), and to such a deeper minimum in 1 of 28 (by 7% of its binding). Cells about twice as large moved 10 barriers by 0.05 eV on average (1.5% of their mean, but 45% of the smallest), and their binding energies by up to 7%, though the cases that depend most on the k-mesh weren't among them. In 4 cases VASP, on the same structures, differed by up to 0.02 eV in the barrier (at most 8%) and up to 0.13 eV in the binding energy (29% of that one).", "definitions": "A minimum counts if the guest has pulled none of the sheet's atoms from its place and lies within 3.8 Å of the defect's axis, or else only where no other was found. A landing is the lowest such one that an atom dropped from that side relaxed into, which can lie within the sheet, or at which the proposed paths stopped at over 2.1 Å from the middle on that side, if the way from there has the same top. A barrier is the path's top over that landing, so it leaves out the energy to get away again afterwards. The binding energy is the free atom's and the empty sheet's, less that of the deepest minimum that counts, which needn't lie on the path. A height is over the sheet's middle plane, as that lies about the atom. The solid metal is hcp Zr.", "empty_sheet": {"cell": "W27S50", "unstrained_lattice_constant_A": 3.17, "faces_are_alike": true, "widest_straight_channel_radius_to_the_nuclei_A": 1.65, "cell_moment_muB": {"r²SCAN+rVV10": 0.0, "HSE06+rVV10": 0.0, "rev-vdW-DF2": 0.0, "RPBE": 0.0}, "highest_filled_and_lowest_empty_level_from_the_upper_vacuum_eV": {"r²SCAN+rVV10": [-5.85, -5.03], "HSE06+rVV10": [-6.12, -4.89]}, "about": "This is the lowest form that was found from starts near the plain cut. One whose atoms have hopped to other sites could be lower.", "largest_move_as_the_opening_relaxed_A": 0.28}, "free_atom_moment_muB": {"r²SCAN+rVV10": 4.0, "HSE06+rVV10": 4.0, "rev-vdW-DF2": 2.0, "RPBE": 2.0}, "outcome": "A trap lies on the path, out of which the atom has to climb about 3.8 eV in r²SCAN+rVV10, more than the barrier from above. In r²SCAN+rVV10 the opening holds the atom 4.2 eV more tightly than the perfect sheet does, so getting away costs more than passing.", "energies": {"barrier_from_above_eV": {"r²SCAN+rVV10": 3.36, "HSE06+rVV10": 3.42, "rev-vdW-DF2": 3.44, "RPBE": 3.71}, "binding_energy_eV": {"r²SCAN+rVV10": 6.4, "HSE06+rVV10": 6.9, "rev-vdW-DF2": 6.62, "RPBE": 5.67}, "top_over_the_free_atom_eV": {"r²SCAN+rVV10": -3.04, "HSE06+rVV10": -3.48, "rev-vdW-DF2": -3.18, "RPBE": -1.96}, "deepest_minimum_over_the_solid_metal_eV": {"r²SCAN+rVV10": -0.44}, "top_over_the_solid_metal_eV": {"r²SCAN+rVV10": 2.92}, "deepest_minimum_over_an_adatom_on_the_perfect_sheet_eV": {"r²SCAN+rVV10": -4.18, "HSE06+rVV10": -4.55, "rev-vdW-DF2": -4.13, "RPBE": -3.92}, "top_over_an_adatom_on_the_perfect_sheet_eV": {"r²SCAN+rVV10": -0.81, "HSE06+rVV10": -1.14, "rev-vdW-DF2": -0.68, "RPBE": -0.21}}, "agreement": {"barrier_from_above": "The 4 functionals span 0.35 eV (10% of r²SCAN+rVV10's value), and agree on the sign.", "binding_energy": "The 4 functionals span 1.23 eV (19% of r²SCAN+rVV10's value), and agree on the sign.", "top_over_the_free_atom": "The 4 functionals span 1.52 eV (50% of r²SCAN+rVV10's value), and agree on the sign."}, "landing_from_above": {"height_A": 1.98, "nearest_neighbours_A": {"S": [2.64, 2.79], "W": [2.67, 2.68, 2.81]}, "guest_hirshfeld_moment_muB": 0.0, "guest_bader_charge_e": 1.31, "largest_move_of_a_sheet_atom_A": 0.23, "cell_moment_muB": {"r²SCAN+rVV10": 0.0, "HSE06+rVV10": 0.0, "rev-vdW-DF2": 0.0, "RPBE": 0.0}, "highest_filled_and_lowest_empty_level_from_the_upper_vacuum_eV": {"r²SCAN+rVV10": [-5.25, -4.3], "HSE06+rVV10": [-5.53, -4.15]}}, "top_of_the_path": {"height_A": -0.25, "nearest_neighbours_A": {"W": [2.33, 2.49, 2.94, 3.01], "S": [2.65, 2.7, 2.74, 2.84]}, "guest_hirshfeld_moment_muB": 0.13, "guest_bader_charge_e": 1.32, "sheet_bonds_opened": ["S–W from 2.51 to 4.43 Å", "S–W from 2.51 to 4.73 Å"], "sheet_bonds_made": ["S–W from 3.65 to 2.47 Å", "S–W from 3.65 to 2.44 Å"], "largest_move_of_a_sheet_atom_A": 1.69, "cell_moment_muB": {"r²SCAN+rVV10": 0.0, "HSE06+rVV10": 0.0, "rev-vdW-DF2": 0.0, "RPBE": 0.0}, "highest_filled_and_lowest_empty_level_from_the_upper_vacuum_eV": {"r²SCAN+rVV10": [-5.23, -4.91], "HSE06+rVV10": [-5.49, -4.8]}, "energy_of_bending_the_sheet_alone_eV": 3.17}, "lower_minimum_with_an_atom_of_the_sheet_out_of_its_place": {"under_the_deepest_that_counts_eV": 0.47, "height_A": 2.0, "from_the_axis_A": 2.64, "nearest_neighbours_A": {"W": [2.71, 2.73, 2.79], "S": [2.84, 2.85]}, "sheet_bonds_opened": ["S–W from 2.39 to 3.73 Å", "S–W from 2.51 to 4.94 Å"], "sheet_bonds_made": ["S–W from 3.65 to 2.37 Å", "S–W from 4.74 to 2.50 Å"]}, "path": {"about": "From above to below, in r²SCAN+rVV10, without the finer mesh. Energies count from the landing from above, and the images' include the smearing's entropy.", "steps": [{"minimum_eV": 0.0, "height_A": 1.98, "nearest_neighbours_A": {"S": [2.64, 2.79], "W": [2.67, 2.68, 2.81]}}, {"hop": "not climbed, as it looked far lower than the highest"}, {"minimum_eV": 0.67, "height_A": 2.14, "nearest_neighbours_A": {"S": [2.5, 2.53, 2.6], "W": [2.69, 2.8, 3.16, 3.55]}}, {"hop": "not climbed, as it looked far lower than the highest"}, {"minimum_eV": 0.45, "height_A": 2.06, "nearest_neighbours_A": {"W": [2.58, 2.69, 2.9], "S": [2.78, 2.88]}}, {"hop": "not climbed, as it looked far lower than the highest"}, {"minimum_eV": -0.47, "height_A": 2.0, "nearest_neighbours_A": {"W": [2.71, 2.73, 2.79], "S": [2.84, 2.85]}}, {"hop": "not climbed, as it looked far lower than the highest"}, {"minimum_eV": 0.22, "height_A": 2.05, "nearest_neighbours_A": {"S": [2.43, 2.54, 2.61], "W": [2.7, 2.72, 3.22, 3.56]}}, {"hop": "not climbed, as it looked far lower than the highest"}, {"minimum_eV": 0.88, "height_A": 1.91, "nearest_neighbours_A": {"S": [2.47, 2.5, 2.63], "W": [2.66, 2.82, 3.4, 3.49]}}, {"hop": "climbed", "top_eV": 3.3, "images_height_A": [1.91, 1.69, 1.13, 0.57, 0.11, -0.25, -0.91, -1.64, -1.91], "images_eV": [0.88, 1.09, 2.42, 3.27, 3.3, 3.3, 2.97, 1.18, 0.88], "images_cell_moment_muB": [2.0, 2.0, 2.0, 0.0, 0.0, 0.0, 0.0, 2.0, 2.0]}, {"minimum_eV": 0.88, "height_A": -1.91, "nearest_neighbours_A": {"S": [2.47, 2.5, 2.63], "W": [2.66, 2.82, 3.4, 3.49]}}, {"hop": "not climbed, as it looked far lower than the highest"}, {"minimum_eV": 0.59, "height_A": -1.87, "nearest_neighbours_A": {"W": [2.68, 2.8, 2.86], "S": [2.7, 2.82, 2.98]}}, {"hop": "not climbed, as it looked far lower than the highest"}, {"minimum_eV": -0.47, "height_A": -2.0, "nearest_neighbours_A": {"W": [2.71, 2.73, 2.79], "S": [2.84, 2.85]}}, {"hop": "not climbed, as it looked far lower than the highest"}, {"minimum_eV": 0.45, "height_A": -2.06, "nearest_neighbours_A": {"W": [2.58, 2.69, 2.9], "S": [2.78, 2.88]}}, {"hop": "not climbed, as it looked far lower than the highest"}, {"minimum_eV": 0.67, "height_A": -2.14, "nearest_neighbours_A": {"S": [2.5, 2.53, 2.6], "W": [2.69, 2.8, 3.16, 3.55]}}, {"hop": "not climbed, as it looked far lower than the highest"}, {"minimum_eV": 0.0, "height_A": -1.98, "nearest_neighbours_A": {"S": [2.64, 2.79], "W": [2.67, 2.68, 2.81]}}], "crosses_this_far_from_the_axis_A": 3.0}, "structures": {"about": "Cartesian positions in Å, from r²SCAN+rVV10, of the guest and of 24 of the sheet's atoms about its way.", "cell": [[14.265, 8.236, 0.0], [-14.265, 8.236, 0.0], [0.0, 0.0, 17.0]], "empty": ["W 2.15 -0.56 0.00", "S 3.81 -1.35 1.55", "S 3.81 -1.35 -1.55", "S -3.83 1.38 1.56", "W 5.47 -0.45 0.00", "W -0.69 -0.40 0.00", "W -2.21 2.18 0.00", "S -2.34 4.01 1.55", "S -2.34 4.01 -1.55", "W 0.59 2.14 0.00", "S 2.17 1.25 1.56", "S 2.17 1.25 -1.56", "W -0.79 4.97 0.00", "S 0.74 3.97 1.55", "S 0.74 3.97 -1.55", "W 3.87 2.24 0.00", "S 5.49 1.37 1.55", "S 5.49 1.37 -1.55", "W 2.35 4.97 0.00", "S 3.93 4.07 1.55", "S 3.93 4.07 -1.55", "W 0.79 -3.00 0.00", "S -2.14 -1.23 1.59", "S -2.14 -1.23 -1.59"], "landing_from_above": ["Zr -1.06 1.09 1.95", "W 2.19 -0.55 0.02", "S 3.84 -1.36 1.58", "S 3.84 -1.35 -1.54", "S -3.81 1.37 1.58", "W 5.49 -0.46 0.02", "W -0.58 -0.58 -0.09", "W -2.31 2.28 -0.10", "S -2.35 4.05 1.51", "S -2.34 4.13 -1.63", "W 0.65 2.14 -0.03", "S 2.18 1.25 1.59", "S 2.23 1.23 -1.55", "W -0.79 5.01 -0.04", "S 0.71 3.99 1.54", "S 0.75 4.02 -1.57", "W 3.88 2.24 0.02", "S 5.50 1.37 1.58", "S 5.50 1.37 -1.53", "W 2.34 4.97 0.00", "S 3.92 4.08 1.57", "S 3.93 4.07 -1.54", "W 0.80 -3.01 -0.02", "S -2.14 -1.28 1.60", "S -2.24 -1.29 -1.61"], "top_of_the_path": ["Zr 2.26 2.01 -0.27", "W 2.04 -0.91 -0.06", "S 3.77 -1.30 1.55", "S 3.82 -1.30 -1.60", "S -3.93 1.42 1.60", "W 5.46 -0.35 0.02", "W -0.54 -0.80 -0.04", "W -2.55 2.49 0.00", "S -2.39 4.21 1.61", "S -2.42 4.21 -1.61", "W -0.22 2.08 -0.08", "S 0.84 0.52 1.53", "S 0.71 0.43 -1.74", "W -0.78 4.98 -0.02", "S 0.83 3.78 1.43", "S 0.80 3.87 -1.58", "W 4.49 2.60 0.10", "S 5.73 1.38 1.68", "S 5.71 1.43 -1.57", "W 2.49 5.00 -0.01", "S 4.11 4.32 1.66", "S 4.14 4.25 -1.59", "W 0.83 -3.23 -0.02", "S -2.17 -1.31 1.59", "S -2.21 -1.33 -1.60"]}, "run_times": ["relaxation with r²SCAN+rVV10 in our DFT code (3 atoms): 5 s on 8 vCPUs (AMD EPYC).", "starting structures, relaxed by the learned potential PET-MAD-S 1.6 (77 atoms): 58 s on 4 vCPUs (AMD EPYC).", "r²SCAN+rVV10 relaxations in our DFT code, with searches for lower electronic states, 27 runs (77 to 78 atoms): 67 to 501 s each on 16 vCPUs (AMD EPYC, AMD EPYC 9755, Intel Xeon).", "a search for resting places and paths, by the learned potential PET-MAD-S 1.6 (78 atoms): 2,618 s on 8 vCPUs (AMD EPYC).", "r²SCAN+rVV10 climbing elastic band in our DFT code, with a search for lower electronic states at its top (78 atoms): 1,845 s on 16 vCPUs (Intel Xeon).", "single points in our DFT code, with searches for lower electronic states, by r²SCAN+rVV10, rev-vdW-DF2, RPBE, 4 runs (1 to 78 atoms): 140 to 932 s each on 16 vCPUs (AMD EPYC, Intel Xeon).", "HSE06+rVV10 single point in our DFT code, started from r²SCAN+rVV10's, with searches for lower electronic states, 2 runs (78 atoms): 30 to 35 s each on one H100.", "single points in our DFT code, with searches for lower electronic states, by r²SCAN+rVV10 (77 atoms): 123 s on 16 vCPUs (AMD EPYC 9755).", "HSE06+rVV10 single point in our DFT code, started from r²SCAN+rVV10's, with searches for lower electronic states, 2 runs (1 to 77 atoms): 24 to 27 s each on one H200.", "r²SCAN+rVV10 single points of the free atom in our DFT code, from 2 starts of its spin, with searches for lower electronic states (1 atoms): 160 s on 8 vCPUs (Intel Xeon).", "rev-vdW-DF2 single points of the free atom in our DFT code, from 2 starts of its spin, with searches for lower electronic states (1 atoms): 64 s on 8 vCPUs (AMD EPYC).", "RPBE single points of the free atom in our DFT code, from 2 starts of its spin, with searches for lower electronic states (1 atoms): 135 s on 8 vCPUs (Intel Xeon).", "HSE06+rVV10 single points of the free atom in our DFT code, from 2 starts of its spin, with searches for lower electronic states (1 atoms): 110 s on 8 vCPUs (AMD EPYC).", "r²SCAN+rVV10 relaxation of the solid metal in our DFT code (2 atoms): 32 s on 8 vCPUs (Intel Xeon)."]}